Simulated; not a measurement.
{"material": "amorphous SiO₂/largely crystalline HfO₂ with an oxide layer of 50% Ac and 50% Ge", "family": "dipole layers between amorphous silica and largely crystalline hafnia", "design": {"dopant": "Ge", "codopant": "Ac", "share": 50}, "added_cations_1e14_per_cm2": {"Ac": 3.63, "Ge": 3.63}, "method": "Learned potentials made this structure. NEP89 quenched the two films, and PET-MAD relaxed them, and then, with every mass set to 25 u, melted the middle of the stack at 5000 K, held it at 3200 K for 4.5 ps, cooled it to 1400 K in 9 ps and then to 100 K, and relaxed it. r²SCAN at 500 eV (PAW, Γ point, dipole correction) then relaxed it for up to 12 steps, towards 0.12 eV/Å. Atoms tagged 0 stayed where the potentials put them, and those tagged 2 moved as one body. The undoped stacks' and crystalline oxides' values were calculated beforehand in the DFT code, with the same PAW files. A threshold shift is the vacuum step of a blank, which is the same stack with a layer of HfO₂, less this stack's.", "check_against_measurements": "This method missed its check: for six elements, differences between mean shifts were 0.32 V off, where 0.25 was allowed and predicting no change gives 0.44. That supports a large change's direction, and not its size. The other quantities are unchecked. No measured shift was compared for Ac. No measured shift was compared for Ge.", "limits": "There is no silicon channel, gate metal or fixed charge, and the layer was put at the interface by hand. The potentials have no explicit long-range electrostatics. PET-MAD's energies favour large dipoles more than r²SCAN's do, so it probably exaggerates differences between layers. The slab's free faces can set its gap. The melt's height is fixed by an assumed volume for each oxide, which the added thickness mostly repeats.", "note": "This is one small glass. Its step scatters from glass to glass by 0.6 to 1.2 V, depending on the layer, so only the mean of many is a prediction. A state's shares are as the DFT code divides it among the atoms, and another division would give other shares.", "zero_of_the_shifts": "The blank only adds HfO₂ to HfO₂, which should shift nothing, yet its vacuum step lies 0.26 ± 0.05 V from that of the stack with no layer, for an unknown cause. So the zero of these shifts is unsure by about that much, and those from the blank were mostly more negative than the measured ones.", "threshold_shift_of_all_cells_V": {"mean": -0.442, "standard_error": 0.082, "cells": 124, "mean_from_the_stack_with_no_layer": -0.177}, "left_out_of_the_mean_because": "the gap was under 0.2 eV", "r2SCAN": {"vacuum_step_hafnia_less_silica_eV": -0.162, "slab_gap_eV": 0.012, "highest_filled_state_shares": {"O": 0.93, "Si": 0.0, "Hf": 0.04, "Ac": 0.01, "Ge": 0.02}, "lowest_empty_state_shares": {"O": 0.71, "Si": 0.02, "Hf": 0.01, "Ac": 0.02, "Ge": 0.24}, "threshold_shift_V": -1.382, "largest_force_left_eV_per_angstrom": 0.107, "dopants": {"Ac": {"effective_coordination_number": 5.73, "oxygen_bond_angstrom": 2.523, "share_of_its_oxygens_on_Si": 0.57, "share_of_its_oxygens_on_Hf": 0.62}, "Ge": {"effective_coordination_number": 3.78, "oxygen_bond_angstrom": 1.784, "share_of_its_oxygens_on_Si": 0.62, "share_of_its_oxygens_on_Hf": 0.38}}, "Si_O_Si_bridges": 39, "oxygens_on_one_Si": 18, "O_O_bonds": 0}, "structure_from_the_learned_potentials": {"cell_angstrom": [10.5, 10.5, 29.0], "elements": "O Si Si Si O O O Si O O O O O O O Si O O Si Si O O Si O O Si O O Si O Si O Si O Si O O O Si O O O O O Si Si O O O Si O O O O Si O O Si O O O O O Si O Si O Si Si Si O O O O O Hf O Hf O O Hf Hf Hf Hf Hf O O O Hf O O O O Hf O Hf O O O O O O O O O O O O O Hf O Hf Hf O Hf Hf O O O O Hf Hf O O O Hf O O Hf O Hf Hf Hf O O O Hf O O O O Hf O O Ac O O O Ge Ge Ge O Ac O O O Ac O O O O Ac O O Ge O", "tags": "1110101001101010110001001000111010000111111011110110101010000101001110101111211111112121212222212212122212221221222111112111222111222211221221211111111111111111111111", "positions_angstrom": [[3.4, 10.012, 13.135], [6.28, 9.515, 10.238], [4.25, 0.706, 13.927], [6.634, 8.382, 7.288], [4.66, 3.076, 16.329], [3.826, 2.789, 8.603], [7.495, 9.355, 11.279], [9.465, 2.589, 8.056], [0.504, 2.255, 7.592], [0.027, 2.862, 11.815], [1.652, 6.466, 9.919], [0.215, 10.23, 7.549], [5.154, 8.403, 10.642], [9.564, 5.928, 5.868], [5.758, 0.569, 10.316], [0.152, 10.073, 5.914], [9.983, 5.278, 10.349], [5.78, 3.27, 10.773], [8.408, 1.641, 5.619], [4.251, 2.934, 7.063], [5.741, 6.997, 7.29], [3.533, 6.82, 12.105], [5.97, 5.375, 7.211], [7.142, 5.053, 6.147], [6.001, 5.933, 11.194], [5.689, 0.572, 5.881], [8.088, 7.968, 6.744], [10.138, 7.206, 8.179], [9.441, 3.766, 10.886], [3.095, 7.72, 14.97], [5.583, 4.765, 10.092], [8.391, 1.663, 7.254], [2.752, 2.478, 9.848], [6.766, 9.087, 8.73], [2.854, 0.858, 5.926], [1.548, 0.157, 5.254], [4.211, 0.313, 5.211], [1.622, 1.293, 9.65], [0.075, 6.77, 9.703], [5.187, 6.484, 16.416], [1.99, 3.868, 10.167], [5.247, 7.948, 13.203], [9.944, 5.622, 13.423], [4.683, 4.481, 6.764], [10.294, 1.306, 12.447], [5.122, 7.194, 11.745], [4.097, 5.279, 9.746], [9.189, 2.701, 9.666], [3.076, 2.492, 6.002], [2.377, 6.508, 15.8], [8.281, 4.177, 11.944], [6.43, 4.784, 8.646], [10.316, 8.047, 10.676], [9.149, 4.119, 7.659], [8.397, 5.035, 13.379], [2.651, 0.53, 7.537], [0.6, 0.025, 11.757], [9.586, 7.378, 6.645], [9.504, 0.503, 5.22], [8.792, 3.213, 5.22], [6.974, 1.133, 5.03], [3.598, 1.957, 11.092], [6.045, 9.573, 6.375], [5.206, 1.797, 11.268], [5.433, 1.809, 6.917], [8.686, 4.574, 6.165], [8.726, 0.938, 12.25], [8.179, 9.931, 12.652], [0.285, 8.922, 12.011], [1.196, 0.878, 8.171], [7.331, 9.885, 13.959], [10.424, 8.464, 5.748], [8.58, 10.401, 20.071], [2.797, 5.061, 15.139], [1.467, 2.65, 20.326], [8.412, 6.52, 18.583], [10.283, 1.274, 22.155], [3.192, 3.848, 19.774], [4.066, 8.736, 18.112], [1.354, 5.188, 19.703], [2.713, 3.103, 15.903], [10.175, 3.956, 19.752], [10.267, 9.252, 19.813], [6.858, 3.785, 19.795], [6.783, 5.054, 23.543], [2.554, 6.604, 17.464], [5.034, 9.006, 23.908], [3.233, 0.678, 18.629], [5.035, 7.638, 22.437], [5.277, 0.008, 20.017], [3.279, 3.803, 21.957], [6.783, 6.521, 22.149], [10.286, 3.803, 21.96], [10.283, 5.052, 23.546], [3.281, 1.274, 22.152], [8.591, 1.223, 18.392], [5.03, 3.756, 23.908], [1.536, 9.002, 23.909], [8.535, 5.122, 20.093], [10.282, 6.522, 22.153], [0.557, 3.596, 15.567], [1.535, 3.755, 23.92], [1.532, 0.945, 23.97], [8.533, 0.948, 23.969], [7.035, 2.649, 18.125], [8.529, 6.2, 23.967], [6.79, 3.801, 21.96], [5.034, 0.946, 23.962], [5.002, 2.946, 20.215], [5.034, 2.387, 22.436], [6.79, 9.05, 21.954], [9.864, 5.3, 15.853], [1.532, 7.637, 22.434], [1.532, 6.199, 23.967], [8.534, 7.639, 22.435], [3.501, 9.551, 19.855], [8.501, 2.572, 20.282], [1.831, 7.862, 20.146], [10.22, 2.541, 18.396], [10.305, 10.465, 18.203], [10.283, 10.299, 23.54], [1.369, 1.309, 18.605], [1.439, 1.387, 16.453], [8.906, 1.504, 16.31], [3.285, 6.523, 22.153], [6.785, 10.302, 23.539], [10.285, 9.051, 21.953], [8.524, 7.854, 20.269], [4.93, 6.94, 18.357], [9.804, 5.028, 17.869], [1.532, 2.39, 22.444], [8.535, 2.391, 22.442], [3.282, 10.298, 23.539], [8.538, 3.757, 23.918], [7.167, 10.34, 17.946], [6.6, 5.316, 18.493], [3.282, 5.051, 23.544], [6.787, 1.273, 22.149], [6.823, 7.856, 18.278], [5.035, 6.199, 23.97], [8.536, 9.005, 23.91], [6.833, 9.277, 19.792], [3.282, 9.05, 21.952], [0.188, 1.357, 13.989], [6.542, 8.231, 15.31], [7.188, 6.01, 13.78], [1.496, 8.082, 12.704], [10.377, 7.531, 18.521], [2.522, 5.207, 8.792], [10.43, 1.896, 15.642], [3.273, 8.283, 13.315], [5.098, 7.918, 20.34], [6.456, 4.506, 16.096], [4.956, 0.014, 15.207], [9.467, 8.946, 12.936], [8.498, 4.078, 14.742], [5.17, 0.958, 17.423], [2.562, 3.175, 17.98], [8.276, 6.468, 16.43], [4.025, 5.523, 19.404], [0.782, 6.632, 15.617], [1.563, 5.33, 12.359], [3.244, 1.924, 14.354], [5.341, 1.366, 12.823], [1.431, 6.721, 18.86], [1.461, 10.35, 20.127]]}, "structure_after_r2SCAN": {"cell_angstrom": [10.5, 10.5, 29.0], "elements": "O Si Si Si O O O Si O O O O O O O Si O O Si Si O O Si O O Si O O Si O Si O Si O Si O O O Si O O O O O Si Si O O O Si O O O O Si O O Si O O O O O Si O Si O Si Si Si O O O O O Hf O Hf O O Hf Hf Hf Hf Hf O O O Hf O O O O Hf O Hf O O O O O O O O O O O O O Hf O Hf Hf O Hf Hf O O O O Hf Hf O O O Hf O O Hf O Hf Hf Hf O O O Hf O O O O Hf O O Ac O O O Ge Ge Ge O Ac O O O Ac O O O O Ac O O Ge O", "tags": "1110101001101010110001001000111010000111111011110110101010000101001110101111211111112121212222212212122212221221222111112111222111222211221221211111111111111111111111", "positions_angstrom": [[3.5, 10.045, 12.822], [6.258, 9.587, 10.185], [4.353, 0.708, 13.656], [6.634, 8.382, 7.288], [5.076, 2.79, 15.952], [3.826, 2.789, 8.603], [7.44, 9.542, 11.272], [9.465, 2.589, 8.056], [0.504, 2.255, 7.592], [0.197, 2.822, 11.726], [1.727, 6.532, 9.723], [0.215, 10.23, 7.549], [5.146, 8.453, 10.541], [9.564, 5.928, 5.868], [5.713, 0.631, 10.099], [0.152, 10.073, 5.914], [10.089, 5.194, 10.207], [5.842, 3.308, 10.738], [8.408, 1.641, 5.619], [4.251, 2.934, 7.063], [5.741, 6.997, 7.29], [3.595, 6.892, 12.008], [5.97, 5.375, 7.211], [7.142, 5.053, 6.147], [6.088, 5.99, 11.135], [5.689, 0.572, 5.881], [8.088, 7.968, 6.744], [10.138, 7.206, 8.179], [9.6, 3.716, 10.82], [3.376, 7.773, 14.83], [5.664, 4.795, 10.098], [8.391, 1.663, 7.254], [2.767, 2.462, 9.833], [6.766, 9.087, 8.73], [2.854, 0.858, 5.926], [1.548, 0.157, 5.254], [4.211, 0.313, 5.211], [1.645, 1.294, 9.647], [0.107, 6.694, 9.664], [5.57, 6.443, 16.198], [2.015, 3.876, 10.098], [5.43, 7.983, 13.071], [10.05, 5.659, 13.238], [4.683, 4.481, 6.764], [10.46, 1.24, 12.28], [5.186, 7.257, 11.652], [4.163, 5.32, 9.784], [9.242, 2.631, 9.654], [3.076, 2.492, 6.002], [2.824, 6.444, 15.57], [8.41, 4.102, 11.841], [6.43, 4.784, 8.646], [10.331, 7.885, 10.71], [9.149, 4.119, 7.659], [8.587, 4.931, 13.259], [2.651, 0.53, 7.537], [0.571, -0.093, 11.506], [9.586, 7.378, 6.645], [9.504, 0.503, 5.22], [8.792, 3.213, 5.22], [6.974, 1.133, 5.03], [3.652, 2.016, 11.07], [6.045, 9.573, 6.375], [5.271, 1.82, 11.134], [5.433, 1.809, 6.917], [8.686, 4.574, 6.165], [8.856, 1.026, 12.223], [8.207, 10.075, 12.615], [0.284, 8.852, 11.97], [1.196, 0.878, 8.171], [7.425, 10.072, 13.979], [10.424, 8.464, 5.748], [9.126, 10.361, 19.812], [3.371, 5.027, 14.92], [1.996, 2.601, 20.041], [8.902, 6.455, 18.318], [10.824, 1.222, 21.87], [3.717, 3.795, 19.523], [4.462, 8.673, 17.881], [1.856, 5.146, 19.5], [3.151, 3.07, 15.666], [10.706, 3.897, 19.501], [10.803, 9.2, 19.53], [7.378, 3.722, 19.522], [7.324, 5.001, 23.259], [2.903, 6.525, 17.194], [5.576, 8.953, 23.623], [3.796, 0.73, 18.436], [5.576, 7.585, 22.153], [5.805, -0.094, 19.75], [3.82, 3.751, 21.673], [7.324, 6.469, 21.864], [10.828, 3.75, 21.676], [10.824, 5.0, 23.262], [3.822, 1.221, 21.868], [9.124, 1.208, 18.136], [5.571, 3.704, 23.623], [2.077, 8.95, 23.625], [9.06, 5.065, 19.803], [10.823, 6.469, 21.868], [1.008, 3.527, 15.091], [2.076, 3.703, 23.635], [2.073, 0.892, 23.685], [9.074, 0.896, 23.684], [7.517, 2.586, 17.846], [9.07, 6.148, 23.682], [7.331, 3.748, 21.676], [5.575, 0.894, 23.677], [5.53, 2.911, 19.934], [5.575, 2.335, 22.152], [7.332, 8.998, 21.67], [10.251, 5.171, 15.625], [2.073, 7.584, 22.15], [2.073, 6.146, 23.682], [9.075, 7.587, 22.151], [3.972, 9.533, 19.602], [9.036, 2.519, 19.986], [2.314, 7.827, 19.88], [10.76, 2.51, 18.107], [10.833, 10.431, 17.937], [10.824, 10.247, 23.256], [1.895, 1.277, 18.338], [1.925, 1.365, 16.193], [9.419, 1.471, 16.067], [3.826, 6.47, 21.868], [7.326, 10.25, 23.255], [10.826, 8.999, 21.669], [9.041, 7.804, 19.974], [5.432, 6.918, 18.129], [10.365, 4.984, 17.606], [2.073, 2.337, 22.159], [9.076, 2.339, 22.157], [3.823, 10.246, 23.254], [9.079, 3.704, 23.634], [7.737, 10.272, 17.708], [7.07, 5.283, 18.265], [3.823, 4.999, 23.26], [7.328, 1.221, 21.865], [7.329, 7.81, 17.992], [5.576, 6.146, 23.685], [9.078, 8.953, 23.626], [7.408, 9.213, 19.528], [3.823, 8.998, 21.668], [0.568, 1.134, 13.749], [7.047, 7.957, 14.997], [7.33, 5.817, 13.688], [1.536, 8.13, 12.715], [10.868, 7.482, 18.238], [2.612, 5.193, 8.929], [10.923, 1.811, 15.35], [3.352, 8.352, 13.178], [5.641, 7.88, 20.058], [6.777, 4.361, 15.91], [4.976, -0.026, 14.936], [9.427, 8.968, 12.863], [8.85, 3.963, 14.582], [5.692, 0.746, 17.087], [3.057, 3.182, 17.708], [8.742, 6.378, 16.176], [4.481, 5.498, 19.108], [1.265, 6.342, 15.103], [1.778, 5.236, 12.656], [3.407, 1.991, 13.975], [5.533, 1.315, 12.634], [1.891, 6.654, 18.632], [1.984, 10.315, 19.841]]}, "run_times": ["melt and quench of 2 cells with the learned potential PET-MAD, 64 runs (166 atoms): 2,563 to 6,130 s each on 4 vCPUs (AMD EPYC, Intel Xeon).", "r²SCAN relaxation, 128 runs (166 atoms): 280 to 3,673 s each on 16 vCPUs (AMD EPYC, Intel Xeon).", "HSE06 single point, 4 runs (166 atoms): 729 to 1,142 s each on 16 vCPUs (AMD EPYC)."]}